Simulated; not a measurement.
{"formula": "Ca2NiRh", "space_group": "R3m", "property": "electric field gradients and quadrupole couplings", "method": {"name": "r²SCAN+rVV10", "program": "our DFT code", "known_error": "In our tests on 74 crystals, none a known magnet or with a U, 83 quadrupole couplings lay typically 10% from the measured ones, but small ones can be far off, and in four salts with nearly degenerate d orbitals Fe's Mössbauer splittings were mostly 1.6 to 3 times too large."}, "notes": ["The gradients are for atoms at rest. Vzz is the tensor's principal value of largest size. A coupling is the size of eQVzz/h, for the isotope's tabulated quadrupole moment Q (Stone, IAEA, INDC(NDS)-0833, 2021). A site's number counts its element's sites in the structure's order.", "The gradient at Ni is less sure than the known error says. In our repeats of gradients over 0.3 × 10²¹ V/m² that passed our other checks, our DFT code's and VASP's sizes differed by over a quarter at 17 of 48 sites of Ni and 12 of 44 of Ir, against 4% of all others.", "The gradients are those of the magnetic state, whose order, uneven filling of the orbitals or slight distortion can give a site a gradient or an asymmetry that the structure's symmetry forbids. Where it makes a site's atoms differ, the largest is given. An NQR line leaves out the hyperfine field of that order, which would split it."], "caution": "Some of these results are doubtful; see the notes after them.", "structure": {"cell": {"a": 4.085, "c": 21.912}, "sites": [["Ca", "3a", 0, 0, 0], ["Ca", "3a", 0, 0, 0.1657], ["Ni", "3a", 0, 0, 0.4159], ["Rh", "3a", 0, 0, 0.7498]], "relaxed_in": "r²SCAN+rVV10", "starting_structure": "a calculated one from the Alexandria database"}, "values": {"sites": {"Ca1": {"Vzz_1e21_V_per_m2": -0.02}, "Ca2": {"Vzz_1e21_V_per_m2": 0.04}, "Ni": {"Vzz_1e21_V_per_m2": -4.06, "asymmetry": 0.0, "isotope": "61Ni", "quadrupole_coupling_size_MHz": 15.9, "highest_NQR_line_MHz": 7.94}, "Rh": {"Vzz_1e21_V_per_m2": -0.34, "asymmetry": 0.0}}}, "ground_state": {"method": "r²SCAN+rVV10", "program": "our DFT code", "energy_above_hull_meV_per_atom": 85, "magnetic_order": "ferromagnetic", "kind_of_order_is_decided_in_this_method": false}, "notes_on_the_results": {"notes": ["At Ni and Rh, a coarser mesh of k-points may change the gradient by up to a quarter, or by 0.04 × 10²¹ V/m² where it is small.", "At Ca1 the asymmetry comes out as 0.00, with Vzz along c, and 43Ca's coupling and highest NQR line as 0.019 and 0.004 MHz. Only Vzz is given as a value, and it shows only that the gradient is near zero, since in a metal so small a one may be mostly the k-mesh's noise.", "At Ca2 the asymmetry comes out as 0.00, with Vzz along c, and 43Ca's coupling and highest NQR line as 0.039 and 0.008 MHz. Only Vzz is given as a value, and it shows only that the gradient is near zero, since in a metal so small a one may be mostly the k-mesh's noise.", "The remaining notes are on the crystal's structure and ground state.", "The magnetic order is undecided, since the lowest states are too close to rank with confidence. DFT often gives a metal weak moments that the real one lacks, so this one's may not be real."]}, "run_times": {"this_property": ["Our DFT code, r²SCAN+rVV10 single point with electric field gradients, 2 runs (4 atoms, spin-polarised): 65 s (4,000 k-points) and 2.5 min (10,800 k-points) on 16 vCPUs (AMD EPYC)."]}}